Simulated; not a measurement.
{"formula": "KPd2O3", "space_group": "R-3m", "property": "relaxed structure and formation energy", "method": {"name": "r²SCAN", "program": "dft", "known_error": "On oxides and halides in our tests, it missed measured formation enthalpies by 0.07 eV per atom and volumes by 1% on average. Its competing phases and elements may have used any of our builds. Put on one zero, their energies agreed within 0.13 meV per atom in nine of ten, but about one magnetic run in fifty ended in another state."}, "notes": ["A learned potential took the relaxation's first steps, and DFT finished it. No distortion of lower symmetry was looked for, except any that an order of spins or orbitals brings, so the crystal may be unstable against one.", "The hull is built from a list of measured and predicted phases of these elements, in the same method. Most of those were relaxed by a learned potential and then loosely by DFT, which in a few left the potential's cell as it was.", "In our tests the cohesive energies of 22 transition metals missed by 0.4 eV per atom on average, and a compound carries its elements' errors in proportion.", "A label such as Pd1 counts that element's sites, in the structure's order.", "The formation energy is relative to bcc K, fcc Pd (ferromagnetic in r²SCAN, unlike the real metal; the moments lower that metal by about 10 meV per Pd atom) and O₂ molecules.", "Our list of phases has no other structure of this formula, so none was compared."], "caution": "Some of these results are doubtful; see the notes after them.", "values": {"formation_energy_eV_per_atom": -0.924, "energy_above_hull_meV_per_atom": 0, "cohesive_energy_eV_per_atom": 3.85, "band_gap_eV": 0.64, "gap_is_direct": false, "least_direct_gap_eV": 0.9, "density_g_per_cm3": 5.0, "volume_Å3_per_atom": 16.6, "magnetic_order": "none", "dimensions_of_bonding": 3, "is_polar": false, "nearest_neighbours_Å": {"Pd–O": 2.03, "K–O": 2.66}, "neighbours": {"K": "6 O (3 at 2.66 and 3 at 2.77 Å) [distorted KO₆ trigonal prism]", "Pd1": "6 O at 2.03 Å [PdO₆ octahedron, angles 82 to 98°]", "Pd2": "4 O at 2.03 Å and 6 Pd at 3.06 Å [PdO₄ square, angles 82 to 98°]", "O": "3 Pd at 2.03 Å and 2 K at 2.66 and 2.77 Å"}, "shortest_distances_of_other_pairs_Å": {"K–Pd": 3.14, "K–K": 3.54}, "lowest_mixture_of_other_formulas": [{"formula": "PdO", "space_group": "P4_2/mmc", "share_of_atoms": 0.375, "formation_energy_eV_per_atom": -0.586, "structure_is_from": "the Materials Project"}, {"formula": "K3Pd2O4", "space_group": "Cmcm", "share_of_atoms": 0.375, "formation_energy_eV_per_atom": -1.158, "structure_is_from": "the Materials Project"}, {"formula": "K2Pd3O7", "space_group": "Pnma", "share_of_atoms": 0.25, "formation_energy_eV_per_atom": -0.888, "structure_is_by_analogy": true}], "energy_above_that_mixture_meV_per_atom": -48}, "measured": ["Measured at 293 K: a = 6.073 Å and c = 18.777 Å (Panin et al., Inorganic Chemistry, 2010; COD 4314864). The relaxed volume is 0.3% smaller. In the measured cell, the relaxed fractional coordinates put every atom within 0.11 Å of its measured place. One Pd atom's 4 nearest O in the measured crystal lie at a mean of 1.96 Å, and in the relaxed one the same atoms lie at a mean of 2.03 Å. One K atom's 6 nearest O in the measured crystal lie at a mean of 2.80 Å, and in the relaxed one the same atoms lie at a mean of 2.72 Å. Either the calculation or the measurement may be at fault, since published coordinates are often much less sure than the cell.", "Measured: volume 16.66 Å³/atom (293 K, diffraction)."], "structure": {"cell": {"a": 6.127, "c": 18.382}, "sites": [["K", "6c", 0, 0, 0.1706], ["Pd", "3a", 0, 0, 0], ["Pd", "9e", 0.5, 0, 0], ["O", "18h", 0.1668, 0.8332, 0.7213]], "relaxed_in": "r²SCAN", "before_relaxation": {"source": "a measured one from the Crystallography Open Database", "space_group": "R-3m", "cell": {"a": 6.073, "c": 18.777}, "sites": [["K", "6c", 0, 0, 0.1686], ["Pd", "3a", 0, 0, 0], ["Pd", "9e", 0.5, 0, 0], ["O", "18h", 0.1608, 0.8392, 0.7168]]}}, "notes_on_the_results": {"notes": ["With a gap as narrow as this crystal's, r²SCAN can put the wrong valley lowest, as it does in Ge.", "Through its 6 O, Pd1 shares edges with 6 Pd. Through its 4 O, Pd2 shares edges with 2 Pd, and corners with 4 Pd (Pd–O–Pd 98°). That count leaves out K.", "The relaxed crystal is itself among the listed phases, one from the Materials Project, and the Materials Project or the COD lists a sample in its space group.", "No moments survive from a start with parallel spins.", "The band gap is indirect, from Γ to a point near k = (0.48, 0.01, 0.06). The least direct gap lies at a point near k = (0.4, 0, 0). Here k is in the reciprocal axes of the conventional cell.", "In our tests on compounds of Rh, Ir, Pd, Pt or Au with oxygen or a halogen, so narrow a gap in r²SCAN was typically 45 to 65% narrower than HSE06's, which may itself be too wide."]}, "run_times": {"relaxation_and_ground_state": ["r²SCAN single point, 2 runs (12 atoms): 10 s (200 k-points) and 13 s (4×4×4 k-mesh, spin-polarised) on 4 vCPUs (AMD EPYC).", "r²SCAN relaxation (12 atoms, 108 k-points, 5 steps): 12 s on 4 vCPUs (AMD EPYC).", "r²SCAN single point with band energies (12 atoms, 100 k-points, bands at 90 k-points): 8 s on 16 vCPUs (AMD EPYC).", "r²SCAN single point with band energies, 2 runs (12 atoms, 100 k-points): 11 s (bands at 19 k-points) and 17 s (bands at 69 k-points) on 4 vCPUs (AMD EPYC).", "Together these used 6.3 vCPU-minutes."]}}